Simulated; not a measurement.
{"series": "Crystals in P6_3/mmc with 4 C, 2+4 Ti and 2 X in the primitive cell: Hall coefficients", "what_changes": "the element X, and at times its site or the structure's type", "about": "These values are gathered from the members' own records, and the series may have further members that aren't given here. A pair of members is compared in the methods that have both. The methods disagree on it if two put it in opposite orders, each by more than any stated margin, and it's otherwise too close to tell if one is within that margin. Signs are counted likewise. A percentage is null where the mean size is within the margin. Agreement between methods doesn't show that they're right.", "quantities": [{"quantity": "the mean weak-field Hall coefficient at 295 K, for equal mean free paths, in 1e-10 m³/C", "methods_and_checks": ["Plane-wave PAW DFT, on perfect crystals at zero pressure, some of which may really be disordered, or stable only at another pressure or temperature. The main method is r²SCAN. Every method takes the main one's 0 K lattice. The transport is semiclassical, and the scattering isn't calculated: all states are assumed to have equal paths. The mean is a third of the Hall tensor's trace, and is negative for electrons. Our Hall coefficients missed their lab check, which was fixed beforehand for equal paths. In 15 nonmagnetic compounds at room temperature, two of them silicides and none an aluminide, the main method's differed from the measured ones by a median 59%, with one sign wrong, and 5 of 14 elements' signs were wrong too. For equal times the compounds' differed by 57%, with no sign wrong. With the phonons' own scattering they differed by 39%, with no sign wrong, in the 14 that gave a value. Most of the measurements are of films or were read off figures, and three doubtful ones were left out. Other studies of three of our worst misses, which we looked for only afterwards, differ from those used by up to tenfold and lie nearer to ours, so these figures may overstate our errors up to twofold."], "members": [{"member": "Ti3AlC2 (P6_3/mmc)", "note": "In HSE06 the program warned of a possible lower state, with a gap or unpaired spins, though true metals can get that warning too. None was searched for. In r²SCAN its ρλ differs 4.4-fold between directions, so a polycrystal's Hall coefficient can lie far from this mean.", "r²SCAN": 3.84, "PBEsol": 5.7, "LAK": 2.86, "HSE06": 3.48}, {"member": "Ti3SiC2 (P6_3/mmc)", "r²SCAN": -1.42, "PBEsol": -1.44, "LAK": -1.48, "HSE06": -1.42}], "agreement": {"margin": 0.05, "all methods": {"on_each_member's_sign": {"agree": 2, "disagree": 0}, "on_each_pair's_order": {"agree": 1, "disagree": 0}}, "PBEsol against r²SCAN": {"on_each_member's_sign": {"agree": 2, "disagree": 0}, "on_each_pair's_order": {"agree": 1, "disagree": 0}, "mean_difference": 0.92, "mean_absolute_difference_as_percent_of_the_mean_size": 35.7, "mean_absolute_difference_in_changes_between_members_as_percent_of_their_mean_size": 35.7}, "LAK against r²SCAN": {"on_each_member's_sign": {"agree": 2, "disagree": 0}, "on_each_pair's_order": {"agree": 1, "disagree": 0}, "mean_difference": -0.52, "mean_absolute_difference_as_percent_of_the_mean_size": 19.8, "mean_absolute_difference_in_changes_between_members_as_percent_of_their_mean_size": 17.5}, "HSE06 against r²SCAN": {"on_each_member's_sign": {"agree": 2, "disagree": 0}, "on_each_pair's_order": {"agree": 1, "disagree": 0}, "mean_difference": -0.18, "mean_absolute_difference_as_percent_of_the_mean_size": 6.8, "mean_absolute_difference_in_changes_between_members_as_percent_of_their_mean_size": 6.8}}}, {"quantity": "the mean weak-field Hall coefficient at 295 K, for equal relaxation times, in 1e-10 m³/C", "methods_and_checks": ["Plane-wave PAW DFT, on perfect crystals at zero pressure, some of which may really be disordered, or stable only at another pressure or temperature. The main method is r²SCAN. Every method takes the main one's 0 K lattice. The transport is semiclassical, and the scattering isn't calculated: all states are assumed to have equal times. The mean is a third of the Hall tensor's trace, and is negative for electrons. Our Hall coefficients missed their lab check, which was fixed beforehand for equal paths. In 15 nonmagnetic compounds at room temperature, two of them silicides and none an aluminide, the main method's differed from the measured ones by a median 59%, with one sign wrong, and 5 of 14 elements' signs were wrong too. For equal times the compounds' differed by 57%, with no sign wrong. With the phonons' own scattering they differed by 39%, with no sign wrong, in the 14 that gave a value. Most of the measurements are of films or were read off figures, and three doubtful ones were left out. Other studies of three of our worst misses, which we looked for only afterwards, differ from those used by up to tenfold and lie nearer to ours, so these figures may overstate our errors up to twofold."], "members": [{"member": "Ti3AlC2 (P6_3/mmc)", "note": "In HSE06 the program warned of a possible lower state, with a gap or unpaired spins, though true metals can get that warning too. None was searched for. In r²SCAN its ρλ differs 4.4-fold between directions, so a polycrystal's Hall coefficient can lie far from this mean.", "r²SCAN": 3.11, "PBEsol": 6.24, "LAK": 1.55, "HSE06": 2.93}, {"member": "Ti3SiC2 (P6_3/mmc)", "r²SCAN": -4.58, "PBEsol": -4.75, "LAK": -4.5, "HSE06": -4.16}], "agreement": {"margin": 0.05, "all methods": {"on_each_member's_sign": {"agree": 2, "disagree": 0}, "on_each_pair's_order": {"agree": 1, "disagree": 0}}, "PBEsol against r²SCAN": {"on_each_member's_sign": {"agree": 2, "disagree": 0}, "on_each_pair's_order": {"agree": 1, "disagree": 0}, "mean_difference": 1.48, "mean_absolute_difference_as_percent_of_the_mean_size": 42.9, "mean_absolute_difference_in_changes_between_members_as_percent_of_their_mean_size": 42.9}, "LAK against r²SCAN": {"on_each_member's_sign": {"agree": 2, "disagree": 0}, "on_each_pair's_order": {"agree": 1, "disagree": 0}, "mean_difference": -0.74, "mean_absolute_difference_as_percent_of_the_mean_size": 21.3, "mean_absolute_difference_in_changes_between_members_as_percent_of_their_mean_size": 21.3}, "HSE06 against r²SCAN": {"on_each_member's_sign": {"agree": 2, "disagree": 0}, "on_each_pair's_order": {"agree": 1, "disagree": 0}, "mean_difference": 0.12, "mean_absolute_difference_as_percent_of_the_mean_size": 7.8, "mean_absolute_difference_in_changes_between_members_as_percent_of_their_mean_size": 7.8}}}, {"quantity": "the transverse magnetoresistance at 295 K, in 10 T and for a path of 10 nm, in %", "methods_and_checks": ["Plane-wave PAW DFT, on perfect crystals at zero pressure, some of which may really be disordered, or stable only at another pressure or temperature. The main method is r²SCAN. Every method takes the main one's 0 K lattice. The transport is semiclassical, and the scattering isn't calculated: all states are assumed to have equal paths. It's a mean over three axes at right angles, and has no lab check."], "members": [{"member": "Ti3AlC2 (P6_3/mmc)", "note": "In HSE06 the program warned of a possible lower state, with a gap or unpaired spins, though true metals can get that warning too. None was searched for.", "r²SCAN": 2.9, "PBEsol": 2.8, "LAK": 2.9, "HSE06": 2.8}, {"member": "Ti3SiC2 (P6_3/mmc)", "r²SCAN": 0.99, "PBEsol": 1.0, "LAK": 0.99, "HSE06": 0.94}], "agreement": {"margin": 0.01, "all methods": {"on_each_member's_sign": {"agree": 2, "disagree": 0}, "on_each_pair's_order": {"agree": 1, "disagree": 0}}, "PBEsol against r²SCAN": {"on_each_member's_sign": {"agree": 2, "disagree": 0}, "on_each_pair's_order": {"agree": 1, "disagree": 0}, "mean_difference": -0.045, "mean_absolute_difference_as_percent_of_the_mean_size": 2.8, "mean_absolute_difference_in_changes_between_members_as_percent_of_their_mean_size": 5.8}, "LAK against r²SCAN": {"on_each_member's_sign": {"agree": 2, "disagree": 0}, "on_each_pair's_order": {"agree": 1, "disagree": 0}, "mean_difference": 0.0, "mean_absolute_difference_as_percent_of_the_mean_size": 0.0, "mean_absolute_difference_in_changes_between_members_as_percent_of_their_mean_size": 0.0}, "HSE06 against r²SCAN": {"on_each_member's_sign": {"agree": 2, "disagree": 0}, "on_each_pair's_order": {"agree": 1, "disagree": 0}, "mean_difference": -0.075, "mean_absolute_difference_as_percent_of_the_mean_size": 3.9, "mean_absolute_difference_in_changes_between_members_as_percent_of_their_mean_size": 2.6}}}]}